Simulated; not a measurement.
{"formula": "ZnGaON", "space_group": "Pca2_1", "property": "lattice thermal conductivity", "of": {"temperature_K": 600}, "method": {"name": "the phonons' Boltzmann equation with three-phonon, four-phonon and isotope scattering, and wave-like tunnelling between branches, on forces from r²SCAN", "program": "The DFT code, phono3py 4.13 and FourPhonon 1.3, with our own scripts for the force constants", "known_error": "In our test of r²SCAN near 300 K on 44 crystals that are bonded in three dimensions, it lay typically 13% above single crystals' measured values and 50% above polycrystals', and one in ten was off by a factor of 2."}, "notes": ["The crystal is taken as perfectly ordered, and any mixing of its elements on one kind of site, as in a solid solution, would usually lower the conductivity, and greatly if their masses differ widely.", "The conductivity is a mean over directions, for the perfect lattice as it is at 0 K, whether or not that survives to this temperature.", "The force constants were fitted to the forces in 86 randomly displaced supercells, with Born charges found by perturbation theory with r²SCAN.", "The strongest bonds set the cubic forces' share, which says little of a loosely held atom.", "The carriers' medians are weighted by the heat that each mode carries, and that of the free path needn't be the product of the other two. These medians follow whichever modes still carry the heat, so more scattering can raise them.", "Branches are counted from the lowest at each wavevector.", "The phonons' mesh has 441 wavevectors, and a listed mode's share of the heat is that of all its equivalent wavevectors together. The modes nearest Γ also stand for the longer waves that the mesh misses, so their shares, and those of the lowest frequencies, depend on the mesh.", "Tunnelling between branches is in the conductivity, and is left out of the shares of the heat and of the medians. Tunnelling isn't calculated again for any figure in grains, with one isotope or without four-phonon scattering.", "The grains' walls are taken to scatter every phonon.", "Wavevectors q are in the reciprocal axes of the conventional cell.", "The remaining notes are on the crystal's structure and ground state.", "The gap of an oxide of Zn, Cd, In or tetravalent Sn in r²SCAN is often half the real one."], "values": {"conductivity_W_per_m_K": 18, "conductivity_by_axis_W_per_m_K": {"a": 18, "b": 15, "c": 20}, "isotopically_pure_conductivity_W_per_m_K": 18, "conductivity_in_100_nm_grains_W_per_m_K": 9.1, "lattice_thermal_diffusivity_mm2_per_s": 5.5, "isochoric_heat_capacity_MJ_per_m3_K": 3.29, "heat_carriers": {"median_free_path_nm": 120, "median_speed_km_per_s": 3.2, "median_lifetime_ps": 30, "percent_of_heat_capacity_that_carries_half_the_heat": 0.57}, "frequency_below_which_heat_is_carried_cm-1": {"50%": 70, "90%": 181}, "percent_of_heat_by_frequency_cm-1": {"0 to 50": 27, "50 to 75": 28, "75 to 100": 18, "100 to 125": 7, "125 to 150": 3, "150 to 175": 4, "175 to 200": 5, "200 to 225": 3, "over 225": 4}, "percent_of_heat_by_branch": {"1": 29, "2": 26, "3": 22, "4": 2, "5": 1, "6": 1, "7 to 48": 19}, "modes_that_carry_the_most_heat": [{"branch": 3, "at": "q = (1/7, 0, 0)", "equivalent_wavevectors": 2, "frequency_cm-1": 59, "speed_km_per_s": 6.7, "lifetime_ps": 61, "percent_of_heat": 3.4}, {"branch": 3, "at": "q = (0, 1/7, 0)", "equivalent_wavevectors": 2, "frequency_cm-1": 51, "speed_km_per_s": 6.7, "lifetime_ps": 66, "percent_of_heat": 3.0}, {"branch": 3, "at": "q = (1/7, 0, 1/9)", "equivalent_wavevectors": 4, "frequency_cm-1": 74, "speed_km_per_s": 6.4, "lifetime_ps": 37, "percent_of_heat": 2.9}, {"branch": 3, "at": "q = (1/7, 1/7, 1/9)", "equivalent_wavevectors": 8, "frequency_cm-1": 88, "speed_km_per_s": 6.3, "lifetime_ps": 22, "percent_of_heat": 2.9}, {"branch": 3, "at": "q = (0, 1/7, 1/9)", "equivalent_wavevectors": 4, "frequency_cm-1": 67, "speed_km_per_s": 6.3, "lifetime_ps": 36, "percent_of_heat": 2.5}, {"branch": 1, "at": "q = (1/7, 1/7, 1/9)", "equivalent_wavevectors": 8, "frequency_cm-1": 46, "speed_km_per_s": 3.3, "lifetime_ps": 64, "percent_of_heat": 2.4}, {"branch": 2, "at": "q = (1/7, 1/7, 1/9)", "equivalent_wavevectors": 8, "frequency_cm-1": 48, "speed_km_per_s": 3.7, "lifetime_ps": 52, "percent_of_heat": 2.3}, {"branch": 3, "at": "q = (1/7, 1/7, 0)", "equivalent_wavevectors": 4, "frequency_cm-1": 75, "speed_km_per_s": 6.3, "lifetime_ps": 30, "percent_of_heat": 2.3}], "heat_capacity_weighted_anharmonic_linewidth_percent_of_frequency": 1.8, "cubic_forces_at_classical_thermal_displacements_percent_of_harmonic": 24, "four_phonon_percent_of_heat_carrying_phonons_scattering": 13, "tunnelling_percent_of_conductivity": 2}, "structure": {"cell": {"a": 5.561, "b": 6.41, "c": 5.206}, "sites": [["Zn", "4a", 0.0792, 0.1336, 0], ["Ga", "4a", 0.0876, 0.6168, 0.0008], ["O", "4a", 0.0735, 0.1325, 0.3904], ["N", "4a", 0.0905, 0.6184, 0.3694]], "relaxed_in": "r²SCAN", "starting_structure": "a calculated one from the Open Quantum Materials Database"}, "ground_state": {"method": "r²SCAN", "program": "dft", "energy_above_hull_meV_per_atom": 10, "magnetic_order": "none"}, "notes_on_the_results": {"notes": ["The conductivity would be 15% higher without four-phonon scattering, and 1% lower in the relaxation-time approximation.", "Our own correction for the longest sound waves, which phono3py's mesh samples poorly, gives 16% of the conductivity.", "A separate calculation of its harmonic spectrum, by frozen waves, found no imaginary mode at its own wavevectors.", "The remaining notes are on the crystal's structure and ground state.", "The crystal lies 10 meV per atom above another structure of this formula, one from our own calculations in space group P3m1."]}, "run_times": {"this_property": ["Drawing of randomly displaced supercells: 2 s on 4 vCPUs (AMD EPYC).", "r²SCAN single point, 90 runs: from 8 s (48 atoms, 12 k-points) to 29 s (80 atoms, 18 k-points) on 16 vCPUs, summing to 22 min.", "r²SCAN DFPT permittivity and Born charges with their ground state (16 atoms, 96 k-points, further k-points of its own for the field's response): 44 s on 16 vCPUs (AMD EPYC).", "phono3py and FourPhonon, phonon Boltzmann transport with three-phonon scattering and randomly sampled four-phonon processes, after a fit of force constants to given forces (16 atoms, 441 three-phonon q-points): 3.7 min on 16 vCPUs (AMD EPYC).", "Together these used 7.0 vCPU-hours."]}}